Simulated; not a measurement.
{"formula": "EuPdAu4", "space_group": "R3m", "property": "band gap", "method": {"name": "HSE06, without phonons or spin–orbit coupling", "program": "dft", "known_error": "In our tests HSE06 closed several narrow gaps, of up to 0.3 eV, and an optical one of 0.75 eV. A zero can also be false where the real crystal has a lower symmetry."}, "notes": ["The remaining notes are on the crystal's structure and ground state.", "r²SCAN puts Eu's filled 4f levels too high, which narrows the gap of a compound of divalent Eu or closes it, and its volume can be 5% too small.", "r²SCAN can choose the wrong magnetic order in a metal."], "caution": "The crystal's structure or ground state is in some doubt; see the notes after the results.", "structure": {"cell": {"a": 5.488, "c": 13.512}, "sites": [["Eu", "3a", 0, 0, 0], ["Pd", "3a", 0, 0, 0.374], ["Au", "3a", 0, 0, 0.7479], ["Au", "9b", 0.1672, 0.8328, 0.2066]], "relaxed_in": "r²SCAN", "starting_structure": "a calculated one, made by putting other elements into a structure from the Materials Project or the Crystallography Open Database and relaxing it with the learned potential PET-OMat"}, "values": {"band_gap_eV": 0.0}, "ground_state": {"method": "r²SCAN", "program": "dft", "energy_above_hull_meV_per_atom": 0, "band_gap_eV": 0.0, "band_gap_with_spin_orbit_eV": 0.0, "magnetic_order": "ferromagnetic"}, "notes_on_the_results": {"notes": ["Neither spin has a gap at the Fermi level in HSE06.", "The remaining notes are on the crystal's structure and ground state.", "Spin–orbit coupling takes the ground state's density of states at the Fermi level from 0.40 to 0.61 per eV per atom. So large a change may come from a sharp peak, and is then unreliable."]}, "run_times": {"this_property": ["HSE06 single point with band energies, 2 runs (6 atoms, 5×5×5 k-mesh, bands at 7 k-points, spin-polarised): 2.1 to 2.3 min each on 16 vCPUs (Intel Xeon).", "PBEsol+U single point, 2 runs (6 atoms, 3×3×3 k-mesh, spin-polarised): 7 to 8 s each on 4 vCPUs (Intel Xeon).", "PBEsol+U search for the lowest filling of the orbitals (6 atoms, 3×3×3 k-mesh, spin-polarised, light settings): 19 s on 4 vCPUs (Intel Xeon).", "Together these used 72 vCPU-minutes."]}}